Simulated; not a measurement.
{"property": "formation energy and charge levels of a defect in a 2D semiconductor or insulator", "host": "monolayer SnSe (puckered)", "formula": "SnSe", "defect": "a vacancy on a site of Se", "symbol": "v_Se", "series": ["Atoms on a site of Se, in monolayer SnSe, with what is put in changing", "Monolayers with a vacancy on the site of an anion, with the host changing"], "method": "Plane-wave PAW DFT in our DFT code, on a free-standing monolayer that repeats only in its plane, with no symmetry and no vibrations. r²SCAN+rVV10 made 83 rough relaxations in a cell of 48 sites at one k-point, from different sites, remade bonds, random moves and net spins, and from the lowest neutral shapes among 120 relaxations in the learned potential PET-MAD and in another. r²SCAN+rVV10 relaxed the lowest few at each charge in the main cell of 100 sites at Γ, and HSE06, which has no dispersion here, relaxed the lowest few of those, and each charge's shape at the next. r²SCAN+rVV10 also tried HSE06's lowest. rev-vdW-DF2 relaxed only r²SCAN+rVV10's lowest, or failing that HSE06's. Each of these three functionals has its own lattice, which is held. Forces were brought under 0.025 eV/Å. The charges from −2 to +2 were tried. The screened hybrid is a single point on HSE06's structure. It is r²SCAN with a share of exact exchange that follows the sheet's calculated screening, from 7% at short range to 100% at long range. Spin–orbit coupling is only in the values that name it, which are single points with any moment along the normal. Each listed charge's lowest state in the main cell was tested by our DFT code's search for lower electronic states. A charged cell is corrected to a lone defect by our own form of the dielectric-slab correction (after Komsa and others, Phys. Rev. X 4, 031044), with r²SCAN+rVV10's static polarisabilities and the far atoms' potentials.", "lab_check_and_known_error": "This kind missed its lab check for levels, sites and ionisation energies, and passed it for the type of doping. The levels were measured by tunnelling in Mo and W dichalcogenides on substrates, while these sheets are free, and are themselves uncertain by 0.1 to 0.35 eV. With spin–orbit shifts added, HSE06's one-electron levels missed 21 measured depths by 0.30 eV on average (14% of the gap, against a mark of 10%), mostly by being shallower, and ordered 87% of clearly different pairs rightly. Its charge transition levels missed 12 by 0.29 eV (15%), the screened hybrid's by 0.27 (14%), and both ordered only 55% rightly. HSE06 had the measured type of doping in 24 of 26 cases, and the site, shape or spin in 10 of 14, some of them measured on thicker crystals, and two hosts' ionisation energies missed by 3% on average. Before doubtful measurements were set aside those were 25 of 29, 10 of 15 and, for three hosts, 6%. No formation energy was checked against a measurement. In r²SCAN+rVV10, and mostly in Mo and W dichalcogenides, a cell about twice as large moved formation energies and levels by 0.02 eV on average (under 1% of the mean energy or gap), though a shallow carrier's can move by 0.2. In that functional VASP repeated 49 formation energies to 0.02 eV on average (0.7% of their mean size), and 99 levels to under 0.01 eV (0.3% of the gap). In 59 cases from across this kind, a search with three times the starts found an HSE06 state that was over 0.1 eV lower (4% of a typical gap) at 10 of 195 charges, by up to 0.85 eV, though at none in a Mo or W dichalcogenide.", "definitions": "A defect counts as named while its guests stay near their sites and no other atom leaves its own by most of a bond. Other defects of the same atoms, such as swaps, weren't searched in full. Charge transition levels are thermodynamic, between the lowest shapes and spins found at each charge, and include the weakly screened energy of charging a sheet in vacuum. Of the band gaps, only the screened hybrid's and G₀W₀'s have that energy too, so a level just beyond another method's edge (a negative depth) can be inside a free sheet's gap. The screened hybrid's depths can be a few tenths of an eV too large, as its gap is mostly wider than G₀W₀'s and lacks spin–orbit coupling. A substrate or a dielectric would narrow the gap, and make donors and acceptors shallower. A carrier spreads over the cell if its mean weight on the outer half of the atoms is over 60% of that on all. A charge that is only such a carrier isn't counted, and a method that doesn't hold a charge has no value for its levels. A defect that is positive at mid-gap acts as a donor, and one that is negative as an acceptor, while a neutral one may still be a deep trap. There two charges are given where a level lies within 0.1 eV, and a neutral defect's spread carrier counts as given up. The screening length is 2π times the in-plane polarisability. One-electron levels are Kohn–Sham eigenvalues above that method's valence band, aligned by the far atoms with no charge correction. They're among the ten bands on either side of the last filled one, less those that spread over the cell. Without spin or spin–orbit coupling each holds two electrons. HSE06's solid reservoirs have r²SCAN+rVV10's cells, which are scaled to its own minimum unless they hold layers, chains or molecules. In a limit that is rich in one of the host's elements, the monolayer sets the other's, and no further compound is considered. A method in which the monolayer is unstable against its elements has no such limits. Heights count from the bent sheet, and nearest atoms are in Å from the defect's middle, with z along the normal. Moments are Hirshfeld's. A small v is a vacancy.", "notes": ["v_Se(+2) fits the model of its charge poorly, so its correction is less sure.", "v_Se(+1) is counted, in r²SCAN+rVV10 and the runs that start from it, with another shape. There: A site of Se is empty, and around it Sn–Sn is 3.26 and 4.09 (×2) Å, against 4.17 and 4.23 Å in the perfect sheet. Of the host's atoms, these have drawn together: Se–Sn from 3.36 to 2.86 Å. The sheet bends by 0.2 Å across the cell.", "v_Se(+1) ended with another shape in rev-vdW-DF2 than it started with.", "v_Se(-2) fits the model of its charge poorly, so its correction is less sure."], "host_values": {"lattice_constants_Å": {"HSE06": [4.196, 4.51], "r²SCAN+rVV10": [4.168, 4.492], "rev-vdW-DF2": [4.267, 4.393]}, "bonds_in_HSE06_Å": {"Sn–Se": [2.69, 2.82]}, "band_gap_eV": {"HSE06": 1.6, "screened hybrid": 2.19, "r²SCAN+rVV10": 1.39, "rev-vdW-DF2": 1.01, "r²SCAN+rVV10 with spin–orbit coupling": 1.3, "G₀W₀ from r²SCAN, on HSE06's structure": 2.22}, "valence_band_from_the_vacuum_eV": {"HSE06": -4.77, "screened hybrid": -5.08, "r²SCAN+rVV10": -4.65, "rev-vdW-DF2": -4.53, "r²SCAN+rVV10 with spin–orbit coupling": -4.64}, "static_screening_length_in_r²SCAN+rVV10_Å": 116.7, "carriers_trapped_by_the_perfect_sheet": {"about": "In the same cells and methods, the sheet with no defect was searched for a pair of holes or of electrons that traps itself, from joined atoms and broken bonds, and in HSE06 for a single carrier, from a few distortions. A positive depth means that they are lower trapped than in the band, and a negative one that the state is metastable. No barrier to trapping was calculated, and none of this was checked against a measurement.", "states": [{"carriers": "two electrons", "structure_in_HSE06": "Of the host's atoms, these have drawn together: Se–Sn from 3.37 to 2.87 Å, Se–Sn from 3.37 to 2.95 Å and Sn–Sn from 4.20 to 3.13 Å. Of the host's atoms, these have drawn apart: Se–Sn from 2.82 to 3.43 Å (×2). The sheet bends by 0.4 Å across the cell.", "transition": "(0/-2)", "below_the_conduction_band_eV": {"HSE06": -0.22, "screened hybrid": 0.1, "r²SCAN+rVV10": -0.31}}]}, "formation_energy_eV_per_formula_unit": {"HSE06": -0.79, "r²SCAN+rVV10": -0.65, "rev-vdW-DF2": -0.69}}, "formation_energy_when_neutral_eV": {"from solid Se (P3_121)": {"HSE06": 2.17, "r²SCAN+rVV10": 2.17, "rev-vdW-DF2": 1.87}, "Sn-rich": {"HSE06": 1.38, "r²SCAN+rVV10": 1.52, "rev-vdW-DF2": 1.19}, "Se-rich": {"HSE06": 2.17, "r²SCAN+rVV10": 2.17, "rev-vdW-DF2": 1.87}}, "charge_with_the_Fermi_level_at_mid_gap": {"HSE06": "0", "screened hybrid": "0", "r²SCAN+rVV10": "0", "rev-vdW-DF2": "0"}, "charges_stable_within_the_gap": {"HSE06": [2, 1, 0, -2], "screened hybrid": [2, 1, 0, -2]}, "charge_transition_levels": [{"transition": "(+2/+1)", "caution": "Some of these results are doubtful; see the notes after them.", "from_the_vacuum_eV": {"HSE06": -4.45, "screened hybrid": -4.52, "r²SCAN+rVV10": -4.48, "rev-vdW-DF2": -4.47, "r²SCAN+rVV10 with spin–orbit coupling": -4.49}, "above_the_valence_band_eV": {"HSE06": 0.32, "screened hybrid": 0.56, "r²SCAN+rVV10": 0.18, "rev-vdW-DF2": 0.07, "r²SCAN+rVV10 with spin–orbit coupling": 0.15}, "below_the_conduction_band_eV": {"HSE06": 1.28, "screened hybrid": 1.63, "r²SCAN+rVV10": 1.21, "rev-vdW-DF2": 0.95, "r²SCAN+rVV10 with spin–orbit coupling": 1.15}, "notes_on_the_results": {"caution": ["At the charge +1, r²SCAN+rVV10 has another shape or spin than HSE06, and rev-vdW-DF2 starts from that."]}}, {"transition": "(+1/0)", "caution": "Some of these results are doubtful; see the notes after them.", "from_the_vacuum_eV": {"HSE06": -4.29, "screened hybrid": -4.34, "r²SCAN+rVV10": -4.32, "rev-vdW-DF2": -4.32, "r²SCAN+rVV10 with spin–orbit coupling": -4.34}, "above_the_valence_band_eV": {"HSE06": 0.49, "screened hybrid": 0.74, "r²SCAN+rVV10": 0.33, "rev-vdW-DF2": 0.21, "r²SCAN+rVV10 with spin–orbit coupling": 0.31}, "below_the_conduction_band_eV": {"HSE06": 1.11, "screened hybrid": 1.45, "r²SCAN+rVV10": 1.06, "rev-vdW-DF2": 0.8, "r²SCAN+rVV10 with spin–orbit coupling": 0.99}, "notes_on_the_results": {"caution": ["At the charge +1, r²SCAN+rVV10 has another shape or spin than HSE06, and rev-vdW-DF2 starts from that."]}}, {"transition": "(0/-1)", "from_the_vacuum_eV": {"HSE06": -3.52, "screened hybrid": -3.61, "r²SCAN+rVV10": -3.59, "rev-vdW-DF2": -3.57, "r²SCAN+rVV10 with spin–orbit coupling": -3.61}, "above_the_valence_band_eV": {"HSE06": 1.26, "screened hybrid": 1.48, "r²SCAN+rVV10": 1.06, "rev-vdW-DF2": 0.96, "r²SCAN+rVV10 with spin–orbit coupling": 1.04}, "below_the_conduction_band_eV": {"HSE06": 0.34, "screened hybrid": 0.72, "r²SCAN+rVV10": 0.32, "rev-vdW-DF2": 0.05, "r²SCAN+rVV10 with spin–orbit coupling": 0.27}, "notes_on_the_results": {"caution": ["In HSE06 the charge -1 is never the lowest (negative U)."]}}, {"transition": "(-1/-2)", "from_the_vacuum_eV": {"HSE06": -3.69, "screened hybrid": -3.79, "r²SCAN+rVV10": -3.68, "rev-vdW-DF2": -3.45, "r²SCAN+rVV10 with spin–orbit coupling": -3.7}, "above_the_valence_band_eV": {"HSE06": 1.08, "screened hybrid": 1.29, "r²SCAN+rVV10": 0.97, "rev-vdW-DF2": 1.08, "r²SCAN+rVV10 with spin–orbit coupling": 0.94}, "below_the_conduction_band_eV": {"HSE06": 0.52, "screened hybrid": 0.9, "r²SCAN+rVV10": 0.42, "rev-vdW-DF2": -0.07, "r²SCAN+rVV10 with spin–orbit coupling": 0.36}, "notes_on_the_results": {"caution": ["In HSE06 the charge -1 is never the lowest (negative U)."]}}, {"transition": "(0/-2)", "from_the_vacuum_eV": {"HSE06": -3.6, "screened hybrid": -3.7, "r²SCAN+rVV10": -3.64, "rev-vdW-DF2": -3.51, "r²SCAN+rVV10 with spin–orbit coupling": -3.66}, "above_the_valence_band_eV": {"HSE06": 1.17, "screened hybrid": 1.38, "r²SCAN+rVV10": 1.02, "rev-vdW-DF2": 1.02, "r²SCAN+rVV10 with spin–orbit coupling": 0.99}, "below_the_conduction_band_eV": {"HSE06": 0.43, "screened hybrid": 0.81, "r²SCAN+rVV10": 0.37, "rev-vdW-DF2": -0.01, "r²SCAN+rVV10 with spin–orbit coupling": 0.31}}], "agreement_of_the_methods": "HSE06, r²SCAN+rVV10 and rev-vdW-DF2 agree on the sign of the formation energy from the elements, and span 0.30 eV, or 14% of the largest. HSE06, screened hybrid, r²SCAN+rVV10 and rev-vdW-DF2 agree on its charge at mid-gap. From the vacuum, the 4 functionals' (+2/+1) levels span 0.07 eV, or 4% of HSE06's gap. From the vacuum, the 4 functionals' (+1/0) levels span 0.05 eV, or 3% of HSE06's gap. From the vacuum, the 4 functionals' (0/-1) levels span 0.09 eV, or 6% of HSE06's gap. From the vacuum, the 4 functionals' (-1/-2) levels span 0.34 eV, or 21% of HSE06's gap. From the vacuum, the 4 functionals' (0/-2) levels span 0.19 eV, or 12% of HSE06's gap.", "states": [{"charge": 2, "method": "HSE06", "net_spin_μB": 0, "structure": "A site of Se is empty, and around it Sn–Sn is 3.76 (×2) and 4.59 Å, against 4.20 Å in the perfect sheet. Of the host's atoms, these have drawn together: Se–Sn from 3.37 to 2.83 Å (×2). The sheet bends by 0.2 Å across the cell.", "one_electron_levels_in_the_gap_eV": {"HSE06": ["1.12: empty, 68% on Sn, 32% on Se"], "r²SCAN+rVV10 with spin–orbit coupling": ["0.88 (×2): empty"]}, "charge_correction_eV": 1.67, "nearest_atoms": ["Sn 0.00 -0.28 -0.21", "Sn -2.29 2.18 1.47", "Sn 2.30 2.18 1.47", "Sn 2.06 -2.66 1.53", "Sn -2.05 -2.67 1.54", "Se -1.91 -1.99 -1.12", "Se 1.91 -1.99 -1.12", "Se -1.97 2.17 -1.21", "Se 1.97 2.17 -1.21"], "next_states_found": [{"higher_by_eV": {"HSE06": 0.11}, "net_spin_μB": 0, "structure": "A site of Se is empty, and around it Sn–Sn is 4.65 and 4.94 (×2) Å, against 4.20 Å in the perfect sheet. Of the host's atoms, these have drawn together: Se–Sn from 3.37 to 2.83 Å (×2)."}]}, {"charge": 1, "method": "HSE06", "net_spin_μB": 1, "structure": "A site of Se is empty, and around it Sn–Sn is 3.96 (×2) and 4.54 Å, against 4.20 Å in the perfect sheet. Of the host's atoms, these have drawn together: Se–Sn from 3.37 to 2.90 Å (×2).", "largest_moments_μB": ["Sn 0.48", "Sn 0.08", "Sn 0.08"], "one_electron_levels_in_the_gap_eV": {"HSE06": ["0.48: up, filled, 66% on Sn, 34% on Se", "1.28: down, empty, 71% on Sn, 29% on Se"], "r²SCAN+rVV10 with spin–orbit coupling": ["0.14: filled", "0.76: empty"]}, "charge_correction_eV": 0.41, "nearest_atoms": ["Sn 0.00 -0.44 -0.70", "Sn 2.27 2.13 1.28", "Sn -2.27 2.13 1.28", "Sn 2.02 -2.60 1.37", "Sn -2.02 -2.60 1.37", "Se 2.04 -2.19 -1.30", "Se -2.04 -2.19 -1.30", "Se 2.08 2.26 -1.38", "Se -2.07 2.26 -1.38"], "next_states_found": [{"higher_by_eV": {"HSE06": 0.01}, "net_spin_μB": 1, "structure": "A site of Se is empty, and around it Sn–Sn is 3.28, 4.15 and 4.22 Å, against 4.20 Å in the perfect sheet. Of the host's atoms, these have drawn together: Se–Sn from 3.37 to 2.84 Å. The sheet bends by 0.2 Å across the cell."}, {"higher_by_eV": {"HSE06": 0.21}, "net_spin_μB": 1, "structure": "One Sn lies 0.84 Å inwards and 0.35 Å sideways from a site of Se, with 2 Se at 2.73 and 2.75 Å and 1 Sn at 3.12 Å. From it, that site's other neighbours are 1 Sn at 3.55 Å. A site of Sn is empty, and around it Se–Se is 4.06 Å, against 4.20 Å in the perfect sheet. Those two sites are 2.70 Å apart. Of the host's atoms, these have drawn together: Se–Sn from 3.37 to 2.76 Å, Se–Sn from 3.37 to 2.83 Å and Se–Sn from 3.37 to 2.93 Å. Of the host's atoms, these have drawn apart: Se–Sn from 2.82 to 3.33 Å, Se–Sn from 2.82 to 3.46 Å and Se–Sn from 2.82 to 4.14 Å."}]}, {"charge": 0, "method": "HSE06", "net_spin_μB": 0, "structure": "A site of Se is empty, and around it Sn–Sn is 3.29, 4.05 and 4.49 Å, against 4.20 Å in the perfect sheet. Of the host's atoms, these have drawn together: Se–Sn from 3.37 to 2.81 Å, Se–Sn from 3.37 to 2.93 Å, Se–Sn from 3.37 to 2.94 Å and Se–Sn from 3.37 to 2.98 Å. Of the host's atoms, these have drawn apart: Se–Sn from 2.82 to 3.33 Å and Se–Sn from 2.82 to 3.44 Å. The sheet bends by 0.2 Å across the cell.", "one_electron_levels_in_the_gap_eV": {"HSE06": ["0.10: filled, 68% on Sn, 32% on Se"], "r²SCAN+rVV10 with spin–orbit coupling": ["0.15 (×2): filled", "1.25 (×2): empty"]}, "nearest_atoms": ["Sn 1.66 1.19 1.10", "Sn 0.22 -0.43 -1.39", "Sn 1.87 -2.28 1.02", "Sn -2.28 2.11 1.35", "Sn -2.06 -2.59 1.37", "Se -2.05 -2.15 -1.25", "Se -2.04 2.20 -1.31", "Se 2.11 2.19 -1.37", "Se 4.12 -0.08 1.06"], "next_states_found": [{"higher_by_eV": {"HSE06": 0.02}, "net_spin_μB": 0, "structure": "A site of Se is empty, and around it Sn–Sn is 3.45 and 3.50 (×2) Å, against 4.20 Å in the perfect sheet. The sheet bends by 0.2 Å across the cell."}, {"higher_by_eV": {"HSE06": 0.06}, "net_spin_μB": 0, "structure": "One Sn lies 0.65 Å inwards and 0.39 Å sideways from a site of Se, with 2 Se at 2.73 and 2.75 Å and 3 Sn at 2.98, 3.09 and 3.31 Å. From it, that site's other neighbours are 1 Sn at 3.56 Å. One Se lies 0.38 Å inwards and 1.19 Å sideways from a site of Se, with 3 Sn at 2.73 (×2) and 2.81 Å. From it, that site's other neighbours are 1 Sn at 4.27 Å. A site of Sn is empty, and around it Se–Se is 4.16 Å, against 4.20 Å in the perfect sheet. Of the host's atoms, these have drawn together: Se–Sn from 3.37 to 2.77 Å, Se–Sn from 3.37 to 2.81 Å, Se–Sn from 3.37 to 2.85 Å, Se–Sn from 3.37 to 2.92 Å and Se–Sn from 3.37 to 2.93 Å, among others. Of the host's atoms, these have drawn apart: Se–Sn from 2.82 to 3.41 Å, Se–Sn from 2.82 to 3.45 Å and Se–Sn from 2.82 to 3.49 Å. The sheet bends by 0.2 Å across the cell."}]}, {"charge": -1, "method": "HSE06", "net_spin_μB": 1, "structure": "One Sn lies 0.15 Å outwards and 1.21 Å sideways from a site of Se, with 1 Se at 2.77 Å and 2 Sn at 3.12 Å. A site of Sn is empty, and around it Se–Se is 3.86 Å, against 3.95 Å in the perfect sheet. Those two sites are 2.82 Å apart. Of the host's atoms, these have drawn together: Se–Sn from 3.37 to 2.96 Å. The sheet bends by 0.2 Å across the cell.", "largest_moments_μB": ["Sn 0.30", "Sn 0.25", "Sn 0.07"], "Bader_charges_e": ["Sn +0.28"], "one_electron_levels_in_the_gap_eV": {"HSE06": ["0.11: up, filled, 65% on Sn, 35% on Se", "0.51: up, filled, 68% on Sn, 32% on Se", "0.17: down, filled, 72% on Sn, 28% on Se", "1.19: down, empty, 72% on Sn, 28% on Se"], "r²SCAN+rVV10 with spin–orbit coupling": ["0.09: filled", "0.13: filled", "0.43: filled", "0.94: empty"]}, "charge_correction_eV": 0.46, "nearest_atoms": ["Sn -0.04 -0.17 1.36", "Se 0.93 1.19 -0.85", "Sn -2.97 0.92 1.17", "Sn -0.99 -1.21 -1.42", "Se 3.25 -1.12 1.20", "Sn 0.93 -3.35 1.11", "Sn -3.07 -3.42 1.21", "Se 3.13 3.62 1.44", "Se -1.09 3.64 1.22", "Sn 3.01 3.09 -1.17", "Se -3.14 -3.12 -1.42", "Sn -0.94 3.17 -1.43", "Se -3.14 1.45 -1.42", "Sn 5.20 0.84 1.49", "Se -5.17 -0.85 1.11"], "next_states_found": [{"higher_by_eV": {"HSE06": 0.03}, "net_spin_μB": 1, "structure": "One Sn lies 0.26 Å inwards and 0.13 Å sideways from a site of Se, with 1 Se at 2.72 Å and 4 Sn at 2.96, 3.10, 3.12 and 3.19 Å. One Se lies 0.40 Å inwards and 1.13 Å sideways from a site of Se, with 3 Sn at 2.70, 2.72 and 2.79 Å. From it, that site's other neighbours are 1 Sn at 4.11 Å. A site of Sn is empty, and around it Se–Se is 4.62 Å, against 4.20 Å in the perfect sheet. Of the host's atoms, these have drawn together: Se–Sn from 3.37 to 2.79 Å, Se–Sn from 3.37 to 2.81 Å, Se–Sn from 3.37 to 2.83 Å, Se–Sn from 3.37 to 2.86 Å and Se–Sn from 3.37 to 2.89 Å (×2), among others. Of the host's atoms, these have drawn apart: Se–Sn from 2.82 to 3.28 Å, Se–Sn from 2.82 to 3.29 Å, Se–Sn from 2.82 to 3.34 Å, Se–Sn from 2.82 to 3.36 Å and Se–Sn from 2.82 to 3.37 Å, among others. The sheet bends by 0.1 Å across the cell."}, {"higher_by_eV": {"HSE06": 0.12}, "net_spin_μB": 1, "structure": "One Sn lies 0.45 Å inwards and 0.12 Å sideways from a site of Se, with 1 Se at 2.66 Å and 3 Sn at 2.92, 3.05 and 3.27 Å. One Se lies 1.35 Å from the sheet's middle plane, in a hollow, with 3 Sn at 2.66, 2.74 and 2.83 Å. A site of Sn is empty, and around it Se–Se is 4.51 Å, against 4.20 Å in the perfect sheet. A site of Se is empty, and around it Sn–Sn is 3.06, 3.88 and 3.93 Å, against 4.20 Å in the perfect sheet. Of the host's atoms, these have drawn together: Se–Sn from 3.37 to 2.92 Å and Sn–Sn from 4.20 to 3.06 Å. The sheet bends by 0.3 Å across the cell."}]}, {"charge": -2, "method": "HSE06", "net_spin_μB": 0, "structure": "One Sn lies 0.45 Å inwards and 0.14 Å sideways from a site of Se, with 1 Se at 2.67 Å and 4 Sn at 2.94, 2.97, 3.05 and 3.33 Å. One Se lies 1.36 Å from the sheet's middle plane, in a hollow, with 3 Sn at 2.67, 2.73 and 2.83 Å. A site of Sn is empty, and around it Se–Se is 4.54 Å, against 4.20 Å in the perfect sheet. A site of Se is empty, and around it Sn–Sn is 3.04, 3.85 and 3.89 Å, against 4.20 Å in the perfect sheet. Of the host's atoms, these have drawn together: Se–Sn from 3.37 to 2.83 Å, Se–Sn from 3.37 to 2.93 Å and Sn–Sn from 4.20 to 3.04 Å. Of the host's atoms, these have drawn apart: Se–Sn from 2.82 to 3.38 Å. The sheet bends by 0.2 Å across the cell.", "Bader_charges_e": ["Sn +0.16", "Se -0.83"], "one_electron_levels_in_the_gap_eV": {"HSE06": ["0.23: filled, 61% on Sn, 39% on Se"], "r²SCAN+rVV10 with spin–orbit coupling": ["0.20 (×2): filled"]}, "charge_correction_eV": 1.74, "nearest_atoms": ["Sn -0.83 -0.82 0.71", "Se 0.36 0.30 -1.40", "Sn 2.95 3.07 -0.66", "Sn 1.45 1.02 1.01", "Sn -0.77 2.88 -1.59", "Sn -2.94 1.15 1.40", "Se -3.03 -3.03 -1.35", "Sn 1.06 -3.14 1.33", "Se 1.51 -3.25 -1.31", "Sn -2.98 -3.31 1.27", "Sn 3.42 -1.29 -1.49", "Se -3.11 1.58 -1.25", "Se -0.69 3.59 1.03", "Se 5.31 1.67 -1.00", "Se 3.47 -0.92 1.18"], "next_states_found": [{"higher_by_eV": {"HSE06": 0.26}, "net_spin_μB": 0, "structure": "One Sn lies 0.22 Å outwards and 0.93 Å sideways from a site of Se, with 1 Se at 2.80 Å and 3 Sn at 3.02, 3.05 and 3.12 Å. A site of Sn is empty, and around it Se–Se is 3.85 Å, against 3.95 Å in the perfect sheet. Those two sites are 2.82 Å apart. Of the host's atoms, these have drawn together: Se–Sn from 3.37 to 2.92 Å. Of the host's atoms, these have drawn apart: Se–Sn from 2.82 to 3.30 Å. The sheet bends by 0.3 Å across the cell."}]}], "lowest_neutral_shapes_of_the_search": [{"method": "r²SCAN+rVV10, roughly, in the small cell", "above_the_lowest_eV": 0.0, "net_spin_μB": 0, "structure": "One Sn lies 0.68 Å inwards and 0.19 Å sideways from a site of Se, with 2 Se at 2.71 Å and 3 Sn at 2.98, 3.05 and 3.32 Å. A site of Sn is empty, and around it Se–Se is 3.92 Å, against 4.17 Å in the perfect sheet. Those two sites are 2.70 Å apart. Of the host's atoms, these have drawn together: Se–Sn from 3.36 to 2.77 Å, Se–Sn from 3.36 to 2.81 Å, Se–Sn from 3.36 to 2.83 Å, Se–Sn from 3.36 to 2.87 Å and Se–Sn from 3.36 to 2.89 Å, among others. Of the host's atoms, these have drawn apart: Se–Sn from 2.81 to 3.36 Å, Se–Sn from 2.81 to 3.45 Å (×2), Se–Sn from 2.81 to 3.58 Å and Se–Sn from 2.81 to 3.94 Å."}, {"method": "r²SCAN+rVV10, roughly, in the small cell", "above_the_lowest_eV": 0.03, "net_spin_μB": 0, "structure": "A site of Se is empty, and around it Sn–Sn is 3.42 and 3.48 (×2) Å, against 4.17 and 4.23 Å in the perfect sheet."}, {"method": "r²SCAN+rVV10, roughly, in the small cell", "above_the_lowest_eV": 0.06, "net_spin_μB": 0, "structure": "A site of Se is empty, and around it Sn–Sn is 3.22, 3.88 and 4.19 Å, against 4.17 and 4.23 Å in the perfect sheet. Of the host's atoms, these have drawn together: Se–Sn from 3.36 to 2.93 Å."}], "run_times": ["r²SCAN+rVV10 single point in our DFT code (48 atoms): 23 s on 4 vCPUs (AMD EPYC).", "r²SCAN+rVV10 rough relaxations of the search, up to eight in turn, in our DFT code, 17 runs (47 atoms): 106 to 2,744 s each on 4 vCPUs (AMD EPYC, Intel Xeon).", "relaxations with a learned potential, and not DFT (47 atoms): 11 s on one shared H100.", "relaxations with the learned potential PET-MAD, and not DFT (47 atoms): 106 s on 16 vCPUs (AMD EPYC).", "r²SCAN+rVV10 single point in our DFT code, 7 runs (99 to 100 atoms): 43 to 101 s each on 16 vCPUs (AMD EPYC, Intel Xeon).", "r²SCAN+rVV10 relaxation in our DFT code, 16 runs (99 atoms): 68 to 617 s each on 16 vCPUs (AMD EPYC, Intel Xeon).", "HSE06 single point in our DFT code (100 atoms): 12 s on one H200.", "HSE06 relaxation in our DFT code, 21 runs (99 atoms): 11 to 29 s each on one H200.", "HSE06 search for a lower electronic state in our DFT code, 5 runs (99 atoms): 29 to 36 s each on one H200.", "r²SCAN+rVV10 search for a lower electronic state in our DFT code, 8 runs (99 atoms): 166 to 592 s each on 16 vCPUs (AMD EPYC, Intel Xeon).", "screened hybrid single point in our DFT code (100 atoms): 36 s on one H200.", "screened hybrid single point with a search for a lower electronic state in our DFT code, 5 runs (99 atoms): 43 to 111 s each on one H200.", "rev-vdW-DF2 single point in our DFT code (100 atoms): 33 s on 16 vCPUs (AMD EPYC).", "rev-vdW-DF2 relaxation with a search for a lower electronic state in our DFT code, 5 runs (99 atoms): 60 to 266 s each on 16 vCPUs (AMD EPYC).", "r²SCAN+rVV10 spin–orbit single point in our DFT code (100 atoms): 15 s on one H200.", "r²SCAN+rVV10 spin–orbit single point with a search for a lower electronic state in our DFT code, 5 runs (99 atoms): 11 to 31 s each on one H200.", "HSE06 search for a lower electronic state in our DFT code, 2 runs (99 atoms): 1,473 to 1,552 s each on 16 vCPUs (AMD EPYC).", "HSE06 search for a lower electronic state in our DFT code, in which at least one calculation stopped for want of memory (99 atoms): 3,867 s on 16 vCPUs (Intel Xeon).", "HSE06 search for a lower electronic state in our DFT code (99 atoms): 1,377 s on 60 vCPUs (Intel Xeon)."]}